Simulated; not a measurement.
{"formula": "Ag2MnF6", "space_group": "P4_2/mnm", "property": "band gap", "method": {"name": "HSE06, without phonons or spin–orbit coupling", "program": "dft", "known_error": "In our tests on 44 magnetic insulators of 3d metals, HSE06 missed the measured gap, mostly an edge of absorption, by 0.7 eV on average, and was usually too wide."}, "notes": ["Excitations within a partly filled d shell can absorb light far below this gap.", "Coordinates of k are in the reciprocal axes of the conventional cell.", "The remaining notes are on the crystal's structure and ground state.", "r²SCAN+U can choose the wrong magnetic order, or give one to a crystal that really has none."], "structure": {"cell": {"a": 5.097, "c": 10.117}, "sites": [["Ag", "4e", 0, 0, 0.3409], ["Mn", "2a", 0, 0, 0], ["F", "4f", 0.2529, 0.2529, 0], ["F", "8j", 0.3241, 0.3241, 0.369]], "relaxed_in": "r²SCAN+U (U = 1.7 eV on Mn)", "starting_structure": "a calculated one from the Alexandria database"}, "values": {"band_gap_eV": 2.55, "gap_type": "direct", "valence_top_at": "M", "conduction_bottom_at": "M", "least_direct_gap_eV": 2.55, "sizes_of_the_largest_moments_within_atomic_spheres_μB": {"Mn": 2.61}}, "ground_state": {"method": "r²SCAN+U", "program": "dft", "energy_above_hull_meV_per_atom": 0, "band_gap_eV": 1.32, "magnetic_order": "ferromagnetic"}, "notes_on_the_results": {"notes": ["Both edges belong to the majority spin.", "The valence bands are as high at a point near k = (0.25, 0.25, 0), to within 0.01 eV."]}, "run_times": {"this_property": ["HSE06 single point with band energies (18 atoms, 32 k-points, bands at 2 k-points, spin-polarised): 78 s on 16 vCPUs (AMD EPYC)."]}}